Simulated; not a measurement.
{"formula": "BaSrZn2O2Se2", "space_group": "P3m1", "property": "point defect", "of": {"defect": "Se vacancy", "site": ["Se", "1a", 0, 0, 0.6974]}, "method": {"name": "DD-RSH-CAM supercell at one k-point, with the atoms held where r²SCAN left them after a search in PBEsol, and corrected for its size", "program": "VASP 6.6.1, with our DFT code for the band gap and the permittivities, and pydefect 0.10.1 for the correction", "known_error": "Seven anion vacancies' levels were 0.2 eV from measured ones on average."}, "notes": ["Only the nearest neighbours are listed, so longer bonds may be left out.", "In our tests on nine oxides of Zn, Cd or main-group metals, DD-RSH-CAM's gap was always wider than the measured one, by 0.7 eV on average. So this gap may be too wide, and levels may lie nearer one edge or both than is given.", "The remaining notes are on the crystal's structure and ground state.", "The gap in r²SCAN is typically 20 to 30% too narrow, by our tests."], "values": {"host_band_gap_eV": 4.01, "stable_charges": [2, 0, -1], "further_charges_may_be_stable": true, "transition_levels": [{"charges": "+2/0", "above_valence_band_eV": 2.47, "below_conduction_band_eV": 1.54}, {"charges": "0/-1", "above_valence_band_eV": 3.67, "below_conduction_band_eV": 0.35}]}, "structure": {"cell": {"a": 4.091, "c": 12.048}, "sites": [["Ba", "1a", 0, 0, 0], ["Sr", "1b", "1/3", "2/3", 0.4996], ["Zn", "1c", "2/3", "1/3", 0.2891], ["Zn", "1c", "2/3", "1/3", 0.7716], ["O", "1c", "2/3", "1/3", 0.4456], ["O", "1c", "2/3", "1/3", 0.9285], ["Se", "1a", 0, 0, 0.6974], ["Se", "1b", "1/3", "2/3", 0.2145]], "relaxed_in": "r²SCAN", "starting_structure": "a calculated one from the Open Quantum Materials Database"}, "ground_state": {"method": "r²SCAN", "program": "our DFT code", "energy_above_hull_meV_per_atom": 24, "magnetic_order": "none"}, "notes_on_the_results": {"notes": ["Charges from +2 to −2 were calculated, in a supercell of 56 atoms whose images lie 10.8 Å apart. There, at one mean-value k-point, away from Γ, VASP relaxed 14 defect structures with PBEsol, and then, with r²SCAN, the best at each charge that the defect held. A relaxation stops, often at its first step in the second functional, once it is predicted to gain under 4 meV more in the first or 8 meV in the second, and that gain is counted. One that runs out of steps may have up to 50 meV left. The size correction (after Kumagai and Oba) uses a static permittivity of 9.0 to 11.9 by axis. Of two sites it is on the one that is lowest at a charge of +2, by 0.20 eV in PBEsol. Its other charges were started only there, and on another site its levels may differ.", "VASP then ran DD-RSH-CAM on five of the defect's structures and on the perfect cell, with the atoms held. Those are the states that were stable in r²SCAN or might become so, and the hybrid hasn't tested any other charge. The valence-band top is the perfect cell's highest level, moved by r²SCAN's step from its k-point to the true top, and the gap of 4.0 eV is DD-RSH-CAM's by our DFT code. DD-RSH-CAM's share of exact exchange falls from 100% at short range to 20% at long range, which is the inverse of the crystal's electronic permittivity, and is half way between at 0.4 Å.", "As the Fermi level rises through the gap, the defect's charge goes from +2 to 0, then −1. (+2/0) lies 2.47 eV above the valence-band top and 1.54 eV below the conduction-band bottom. It takes more than one electron at once, but there the charge +1 lies 0.08 eV higher, so near that a negative U isn't shown. (0/−1) lies 3.67 eV above the valence-band top and 0.35 eV below the conduction-band bottom.", "Counting from the valence-band top, the study from r²SCAN's energies, in HSE06's gap of 3.1 eV, has (+2/0) at 1.79 eV; (0/−1) at 2.98 eV. That puts (+2/0) 1.34 eV and (0/−1) 0.16 eV below HSE06's conduction-band bottom.", "At a charge of +2, its 3 nearest Zn (at first 2.53 Å away) move about 0.55 Å outwards. At a charge of 0, its 3 nearest Zn (at first 2.53 Å away) move by up to 0.5 Å outwards and 0.6 Å inwards. At a charge of −1, with one unpaired electron and 37% of the atoms' spin on one Zn, one Zn atom nearby moves 1.0 Å towards the site, and then has 1 O at 1.92 Å and 1 Se at 2.70 Å, while one other Zn atom moves 0.6 Å towards the site."]}, "run_times": {"this_property": ["Our DFT code, r²SCAN DFPT permittivity and Born charges with their ground state (8 atoms, 144 k-points, further k-points of its own for the field's response): 32 s on 16 vCPUs (AMD EPYC).", "Our DFT code, RPA@r²SCAN dielectric matrix at one q-point with its ground state (8 atoms, 4 k-points, 728 empty bands, 150 eV screening cutoff): 8 s on 16 vCPUs (AMD EPYC).", "Our DFT code, DD-RSH-CAM single point (8 atoms, 72 k-points): 36 s on 16 vCPUs (AMD EPYC).", "Our DFT code, r²SCAN single point (8 atoms, 72 k-points): 9 s on 4 vCPUs (AMD EPYC).", "Our DFT code, HSE06 single point (8 atoms, 72 k-points): 26 s on 16 vCPUs (AMD EPYC).", "Our DFT code, r²SCAN single point with band energies (8 atoms, 144 k-points, bands at 4 k-points): 9 s on 4 vCPUs (AMD EPYC).", "Our DFT code, r²SCAN DFPT Γ-point phonons, permittivity and Born charges with their ground state (8 atoms, 144 k-points, further k-points of its own for the field's response): 45 s on 16 vCPUs (AMD EPYC).", "pydefect, finite-size charge corrections, 19 runs: 2 to 3 s each on 4 vCPUs, summing to 44 s.", "Its runs, timed or not, include those on the perfect crystal, and the semilocal search for the defect's structures."]}}